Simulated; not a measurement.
{"formula": "BAs", "space_group": "F-43m", "property": "a dopant's or impurity's charge states, levels and formation energy", "of": {"defect": "Si on As's site"}, "series": ["Guests on As's site in BAs (F-43m)", "Si on As's site in different crystals"], "results": {"r²SCAN": {"method": {"name": "r²SCAN supercell at one k-point, searched from several starting structures in PBEsol, corrected for its size, and set against HSE06's band edges, with the energies of the states that are stable or nearly so from a larger supercell of 128 atoms at four k-points", "program": "VASP 6.6.1 for the supercells and the alignment of the band edges, and our DFT code for the host's permittivities, gap in HSE06 and competing phases, with our own scripts for the search, the relaxations and the size correction", "known_error": "As it's run here, 23 levels of single acceptors were 0.20 eV from measured ones on average, or 48% of their mean depth, and mostly too deep. It gave no value for 1 more, which may be the harder ones. The tests of the method as it's run here weren't blind: the calculation, and our rules for which values count, were refined after results on those cases had been seen, though nothing was fitted to them. With earlier builds and no larger supercell, a blind test missed our pass mark on 15 acceptors, whose depths were 0.20 eV from measured ones on average (75% of the mean depth), and mostly too large. Formation energies were checked only for 8 interstitial 3d metals in Si, and were 0.43 eV (16%) from measured ones on average, and mostly too low.", "formation_energies": "They are VASP's, all lowered by 0.01 eV, which is our DFT code's difference from it on single points at a charge of −1, each with its own elements. That is because VASP's PAW files here are lighter."}, "values": {"host_band_gap_in_HSE06_eV": 1.83, "stable_charges": [0, -1], "transition_levels": [{"charges": "0/-1", "rests_on": "a hydrogen-like model with r²SCAN's band mass", "above_valence_band_eV": 0.07, "below_conduction_band_eV": 1.76, "kind": "shallow acceptor"}], "formation_energy_with_fermi_level_at_valence_band_top_eV": {"0": 1.4, "-1": 1.48}, "formation_energy_with_fermi_level_in_mid_gap_eV": 0.56, "growth_for_these_energies": {"favours_the_defect": "most", "chemical_potentials_from_elements_at_0_K_eV": {"Si": -0.33, "As": 0.0}, "in_equilibrium_with": ["the phases into which the crystal would decompose, in its place", "elemental As", "solid SiAs₂ from the Materials Project"]}}, "bader_charges": {"method": "Bader's partition of r²SCAN's density in our DFT code, on VASP's structures and spins, in units of e. They are usually much smaller than formal charges.", "by_the_cell's_charge": {"−1": {"guest": 2.21, "atom_that_it_replaces": -0.21, "nearest_neighbours": [{"element": "B", "count": 4, "mean_charge": -0.37, "in_the_perfect_crystal": 0.21}]}}}, "second_code": {"method": "Our DFT code repeated the stable states in r²SCAN as single points on VASP's structures and spins, with its own PAW files and its own energies of the elements. It then searched each for a lower electronic state, with the spin free and the atoms held. The structures, the band edges, any change in a larger supercell and any hydrogen-like estimate are taken from the first calculation, so those aren't checked.", "formation_energy_from_the_elements_in_mid_gap": {"VASP_eV": 0.24, "dft_eV": 0.23, "difference_as_percent": -2.9}, "search_by_charge": {"−1": "It found no state more than 0.05 eV lower."}}}, "HSE06": {"method": {"name": "HSE06 supercell at one k-point, with the atoms relaxed from where r²SCAN left them after a search in PBEsol, and corrected for its size, with r²SCAN's changes of energy in a larger supercell of 128 atoms at four k-points", "program": "Our DFT code, after the semilocal runs in VASP 6.6.1, with our own scripts for the search, the relaxations and the size correction", "known_error": "As it's run here, 22 levels of single acceptors were 0.12 eV from measured ones on average, or 29% of their mean depth. It gave no value for 2 more, which may be the harder ones. The tests of the method as it's run here weren't blind: the calculation, and our rules for which values count, were refined after results on those cases had been seen, though nothing was fitted to them."}, "values": {"host_band_gap_eV": 1.83, "stable_charges": [0, -1], "transition_levels": [{"charges": "0/-1", "rests_on": "a hydrogen-like model with r²SCAN's band mass", "above_valence_band_eV": 0.07, "below_conduction_band_eV": 1.75, "kind": "shallow acceptor"}]}}, "DD-RSH-CAM": {"method": {"name": "DD-RSH-CAM supercell at one k-point, with the atoms relaxed from where r²SCAN left them after a search in PBEsol, and corrected for its size, with r²SCAN's changes of energy in a larger supercell of 128 atoms at four k-points", "program": "Our DFT code, after the semilocal runs in VASP 6.6.1, with our own scripts for the search, the relaxations and the size correction", "known_error": "As it's run here, 20 levels of single acceptors were 0.53 eV from measured ones on average, or 122% of their mean depth, and mostly too deep. We count that as a miss. It gave no value for 4 more, which may be the harder ones. The tests of the method as it's run here weren't blind: the calculation, and our rules for which values count, were refined after results on those cases had been seen, though nothing was fitted to them."}, "values": {"host_band_gap_eV": 1.79, "stable_charges": [0, -1], "transition_levels": [{"charges": "0/-1", "rests_on": "a hydrogen-like model with r²SCAN's band mass", "above_valence_band_eV": 0.07, "below_conduction_band_eV": 1.72, "kind": "shallow acceptor"}]}}}, "agreement": "The functionals r²SCAN, HSE06 and DD-RSH-CAM agree that this defect can turn negative (an acceptor level), and that it is stable at a charge of 0 and −1. A level counts here however deep it is, and needn't dope the crystal. The one level that can be compared is (0/−1): r²SCAN, HSE06 and DD-RSH-CAM make it shallow by the same hydrogen-like model, and differ by under 1% of the gap. These results aren't independent: the hybrids start from r²SCAN's structures and spins, or from each other's, and try no other charge, and r²SCAN takes HSE06's band edges.", "formation_energy_from_the_elements_in_mid_gap": {"about": "The guest comes from its element at 0 K, and any atom that it replaces returns to its own, so no compound limits their chemical potentials. The Fermi level is in the middle of HSE06's gap, and each method has its own lowest charge there. The elements have r²SCAN's structures and magnetic orders in each method, but for weak moments and moves worth under 0.05 eV, and any change that r²SCAN found in a larger supercell is added in each. Unless it's noted otherwise, the r²SCAN and rev-vdW-DF2 values are VASP's, shifted by our DFT code's difference from it on single points in r²SCAN. The HSE06 value comes from the same code and supercells as its levels, with no dispersion forces. The rev-vdW-DF2 value comes from single points in VASP on r²SCAN's structures and spins, at each charge within 0.5 eV of the lowest in r²SCAN. HSE06's and rev-vdW-DF2's formation energies haven't been checked against measurements.", "r²SCAN": {"program": "VASP, shifted towards our DFT code", "charge": -1, "energy_eV": 0.23}, "HSE06": {"program": "our DFT code", "charge": -1, "energy_eV": 0.29, "by_charge_with_fermi_level_at_valence_band_top_eV": {"−1": 1.2}}, "rev-vdW-DF2": {"program": "VASP, shifted towards our DFT code", "charge": -1, "energy_eV": 0.08}, "agreement": {"on_the_sign": "too near zero to tell", "spread_eV": 0.21, "spread_as_percent_of_the_mean_size": 105}}, "explaining_quantities": {"about": "These are for the first supercell, and the charges that came out stable, except those whose energy is only an estimate. Each functional relaxes from the last one's structure, and stops once it's predicted to gain under 8 meV more (16 in r²SCAN, after its first step), so distances may be a few hundredths of an Å off its own minimum, or still the last one's. One k-point can split bonds that should be equal, by as much as 6% for a soft centre in a narrow gap, and so a splitting of that size doesn't show a real distortion. A guest's move off its site may be false too. Orbitals are Kohn–Sham ones at the supercell's one k-point, which misses the band edges, and count from that functional's own valence-band top with no correction for the cell's charge, so they aren't transition levels. The nearest atoms needn't all be bonded.", "host_band_edges_on_r²SCAN's_structure_with_the_mean_potentials_aligned": {"r²SCAN": {"valence_band_top_eV": 0.0, "conduction_band_bottom_eV": 1.37}, "HSE06": {"valence_band_top_eV": -0.3, "conduction_band_bottom_eV": 1.52}}, "host_static_permittivity_in_r²SCAN_principal_values": [9.4, 9.4, 9.4], "r²SCAN": {"moments_and_shares": "within VASP's atomic spheres", "nearest_atoms_of_the_replaced_atom_Å": {"B": [2.07, 2.07, 2.08, 2.08]}, "by_charge": {"-1": {"no_atom_moved_in_this_functional": true, "nearest_atoms_Å": {"B": [2.03, 2.03, 2.04, 2.04]}, "guest_off_its_site_Å": 0.01, "largest_move_of_a_host_atom_Å": 0.05, "the_cell's_moment_μB": 0, "highest_filled_orbital": {"eV": -0.15, "percent_on_the_guest": 3}, "lowest_empty_orbital": {"eV": 1.99, "percent_on_the_guest": 0}}}}, "HSE06": {"moments_and_shares": "Hirshfeld's and Voronoi's, in our DFT code", "nearest_atoms_of_the_replaced_atom_Å": {"B": [2.07, 2.07, 2.08, 2.08]}, "by_charge": {"-1": {"no_atom_moved_in_this_functional": true, "nearest_atoms_Å": {"B": [2.03, 2.03, 2.04, 2.04]}, "guest_off_its_site_Å": 0.01, "largest_move_of_a_host_atom_Å": 0.05, "the_cell's_moment_μB": 0, "highest_filled_orbital": {"eV": -0.23, "percent_on_the_guest": 4}, "lowest_empty_orbital": {"eV": 2.46, "percent_on_the_guest": 1}}}}, "DD-RSH-CAM": {"moments_and_shares": "Hirshfeld's and Voronoi's, in our DFT code", "nearest_atoms_of_the_replaced_atom_Å": {"B": [2.07, 2.07, 2.08, 2.08]}, "by_charge": {"-1": {"no_atom_moved_in_this_functional": true, "nearest_atoms_Å": {"B": [2.03, 2.03, 2.04, 2.04]}, "guest_off_its_site_Å": 0.01, "largest_move_of_a_host_atom_Å": 0.05, "the_cell's_moment_μB": 0, "highest_filled_orbital": {"eV": -0.22, "percent_on_the_guest": 4}, "lowest_empty_orbital": {"eV": 2.42, "percent_on_the_guest": 1}}}}}, "structure": {"host": {"relaxed_in": "r²SCAN", "relaxed_by": "our DFT code", "cell": {"a": 4.784}, "sites": [["B", "4a", 0, 0, 0], ["As", "4c", 0.25, 0.25, 0.25]], "starting_structure": "a measured one from the Crystallography Open Database"}, "defect_in_r²SCAN": {"supercell_vectors_Å": [[-7.177, 0.0, 7.177], [0.0, 7.177, 7.177], [-7.177, 7.177, 0.0]], "the_16_nearest_atoms_from_the_guest_by_charge_Å": {"-1": [["B", -1.18, -1.18, -1.15], ["B", 1.18, 1.18, -1.15], ["B", -1.17, 1.17, 1.19], ["B", 1.17, -1.17, 1.19], ["As", -0.01, -2.38, -2.37], ["As", 0.01, 2.38, -2.37], ["As", -2.38, -0.01, -2.37], ["As", 2.39, 0.01, -2.37], ["As", -2.38, 2.38, 0.02], ["As", 2.38, -2.38, 0.02], ["As", -2.39, -2.38, 0.0], ["As", 2.39, 2.39, 0.0], ["As", 0.01, -2.38, 2.39], ["As", -2.38, 0.01, 2.39], ["As", -0.01, 2.38, 2.39], ["As", 2.38, -0.01, 2.39]]}}}, "notes": {"on all the methods": ["Charges from +1 to −1 were calculated, in a supercell of 54 atoms whose images lie 10.1 Å apart. There, at one mean-value k-point, away from Γ, VASP relaxed twelve defect structures with PBEsol, and then, with r²SCAN, the best at each charge that the defect held. A relaxation stops, often at its first step in the second functional, once it is predicted to gain under 4 meV more in the first or 8 meV in the second (16 after its first step), and that gain is counted. One that runs out of steps may have up to 50 meV left. The size correction (after Kumagai and Oba) uses a static permittivity of 9.4. Of the structures in PBEsol, 4 began from random distortions, at a charge of −1. Where PBEsol left other forms near the best there, the lowest few were relaxed in r²SCAN too. That stage found no clearly lower state that is counted.", "At a charge of −1, it has 4 B at 2.03 Å, where As had 4 B at 2.07 Å.", "Only the nearest neighbours are listed, so longer bonds may be left out.", "Every value leaves out spin–orbit coupling, which in r²SCAN narrows the host's gap by 0.07 eV (5%).", "The host was relaxed with its symmetry kept. On a coarser k-mesh that both codes took, VASP's gap with the supercell's PAW files differs from our DFT code's in HSE06 by +0.004 eV (+0.2%), and in DD-RSH-CAM by +0.047 eV (+2.6%). The conduction-band bottom is set by our DFT code's gap, so depths below it from VASP's cells would change by as much against VASP's own.", "DD-RSH-CAM's share of exact exchange comes from the electronic permittivity in r²SCAN, and wasn't made self-consistent. Fitted to the screening in the random-phase approximation on r²SCAN's bands, its inverse range is 1.37 Å⁻¹.", "The search can still miss a lower structure. In 91 settled defects of a random sample, twelve further random starting structures at each charge that they held lowered the least energy at some Fermi level by over 0.1 eV in 11, in r²SCAN's first supercell. The median of those falls was 0.4 eV (17% of the gap), and the largest 1.9 eV. Counting unstable charges too, 27 of 424 states fell by over 0.1 eV. This record's values include no such further random structures.", "To scale any error here, 0.1 eV is 5.5% of this crystal's gap in HSE06. The tests and other runs of ours that the methods' notes cite mostly used earlier builds of the programs."], "on r²SCAN": ["Aligned by the mean electrostatic potential, HSE06's valence-band top lies 0.30 eV below r²SCAN's, and its conduction-band bottom 0.15 eV above r²SCAN's, whose gap is 1.37 eV with the supercell's settings. Unless it is said below, a deep level stays put while those edges move, so its depth changes by that edge's shift.", "With r²SCAN, VASP also relaxed the states that are stable or nearly so in a larger supercell, of 128 atoms whose images lie 13.5 Å apart, and corrected them likewise. That changed their energies by +0.01 eV at −1. In that cell they and the perfect crystal were last relaxed with four k-points in place of one, which by itself changed their energies by up to 0.01 eV. The results include those changes, while the structures are the first cell's. Any other charge takes the change of the nearest one that was repeated. Counting from the valence-band top, the first cell alone gave (0/−1) shallow, about 0.073 eV from the valence-band top by a hydrogen-like model.", "The level (0/−1) is shallow: no deeper state of its hole was found by a search that began in PBEsol, and a hydrogen-like model with a calculated band mass of 0.47 free-electron masses binds it by roughly 0.073 eV.", "These energies put the crystal 23 meV per atom above its competing phases of other formulas, which is within the functional's error, so it is taken as level with them, which narrows the chemical potentials' range or fixes them.", "With the Fermi level less than 0.35 eV below the conduction-band bottom its energy is below zero, so it would form until it had pushed the Fermi level back.", "The chemical potentials rest on energies at 0 K in r²SCAN, by our DFT code, of the elements, the host and any competing phases, each relaxed within its symmetry and searched for lower magnetic states in small cells. Those phases were picked from lists of known and predicted crystals by earlier calculations and learned potentials' estimates, so one may have been missed. Unmeasured cells that seem to be only the host with a little of the guest weren't counted."], "on HSE06": ["Our DFT code then relaxed the perfect cell and two of the defect's structures in HSE06, on the same lattice. The perfect cell's atoms hardly moved. The valence-band top is the perfect cell's highest level, moved by HSE06's step from its k-point to the true top, and the gap of 1.8 eV is HSE06's by our DFT code.", "At each structure's end our DFT code searched for a lower electronic state, with the net spin free. The atoms were held in that search, so it can miss a state that is lower only once they have moved. For the states that count it found none more than 0.03 eV lower.", "With r²SCAN, VASP also relaxed the states that are stable or nearly so in a larger supercell, of 128 atoms whose images lie 13.5 Å apart, and corrected them likewise. That changed their energies by +0.01 eV at −1. In that cell they and the perfect crystal were last relaxed with four k-points in place of one, which by itself changed their energies by up to 0.01 eV. HSE06 wasn't run in that cell, and its energies at those charges are given the same changes. Any other charge takes the change of the nearest one that was repeated.", "As the Fermi level rises through the gap, the defect's charge goes from 0 to −1. (0/−1) is shallow: no deeper state of its hole was found, and a hydrogen-like model with a calculated band mass of 0.47 free-electron masses binds it by roughly 0.073 eV. No positive state was found to be stable in the gap.", "Counting from the valence-band top, the study from r²SCAN's energies, in the same gap, has (0/−1) shallow, about 0.073 eV from the valence-band top by a hydrogen-like model.", "In HSE06 some of the charge is in a band at a charge of 0, so that state is left out.", "The defect's own relaxation in HSE06 gained 0.00 eV at −1.", "These further numbers aren't settled. A state at a charge of 0 isn't counted, since some of the charge is in a band. If it is counted, then by HSE06's own states, at 0 and −1, (0/−1) lies 0.15 eV above the valence-band top. The energy of so spread a hole depends on the cell. At its one k-point, the perfect crystal's highest filled level lies 0.38 eV below the valence-band top, and the hole gains up to 0.18 eV by exchange with itself.", "A shallow level's depth isn't the hybrid's own, since the model takes the mass and permittivity that the study in r²SCAN used."], "on DD-RSH-CAM": ["Our DFT code then relaxed the perfect cell and two of the defect's structures in DD-RSH-CAM, on the same lattice. The perfect cell's atoms hardly moved. The valence-band top is the perfect cell's highest level, moved by DD-RSH-CAM's step from its k-point to the true top, and the gap of 1.8 eV is DD-RSH-CAM's by our DFT code. DD-RSH-CAM's share of exact exchange falls from 100% at short range to 11% at long range, which is the inverse of the crystal's electronic permittivity, and is half way between at 0.3 Å.", "At each structure's end our DFT code searched for a lower electronic state, with the net spin free. The atoms were held in that search, so it can miss a state that is lower only once they have moved. For the states that count it found none more than 0.03 eV lower.", "With r²SCAN, VASP also relaxed the states that are stable or nearly so in a larger supercell, of 128 atoms whose images lie 13.5 Å apart, and corrected them likewise. That changed their energies by +0.01 eV at −1. In that cell they and the perfect crystal were last relaxed with four k-points in place of one, which by itself changed their energies by up to 0.01 eV. DD-RSH-CAM wasn't run in that cell, and its energies at those charges are given the same changes. Any other charge takes the change of the nearest one that was repeated.", "As the Fermi level rises through the gap, the defect's charge goes from 0 to −1. (0/−1) is shallow: no deeper state of its hole was found, and a hydrogen-like model with a calculated band mass of 0.47 free-electron masses binds it by roughly 0.073 eV. No positive state was found to be stable in the gap.", "Counting from the valence-band top, the study from r²SCAN's energies, in HSE06's gap of 1.8 eV, has (0/−1) shallow, about 0.073 eV from the valence-band top by a hydrogen-like model.", "In DD-RSH-CAM some of the charge is in a band at a charge of 0, so that state is left out.", "The defect's own relaxation in DD-RSH-CAM gained 0.00 eV at −1.", "These further numbers aren't settled. A state at a charge of 0 isn't counted, since some of the charge is in a band. If it is counted, then by DD-RSH-CAM's own states, at 0 and −1, (0/−1) lies 0.23 eV above the valence-band top. The energy of so spread a hole depends on the cell. At its one k-point, the perfect crystal's highest filled level lies 0.37 eV below the valence-band top, and the hole gains up to 0.22 eV by exchange with itself.", "A shallow level's depth isn't the hybrid's own, since the model takes the mass and permittivity that the study in r²SCAN used."]}, "run_times": ["HSE06 single point, with a search for lower states, in our DFT code (54 atoms): 76 s on 8 vCPUs (AMD EPYC).", "HSE06 relaxation, with a search for lower states, in our DFT code, 3 runs (54 atoms): 43 to 247 s each on 8 vCPUs (AMD EPYC, Intel Xeon).", "HSE06 band edges of the host in our DFT code (2 atoms): 4 s on 16 vCPUs (AMD EPYC).", "DD-RSH-CAM single point, with a search for lower states, in our DFT code (54 atoms): 85 s on 8 vCPUs (AMD EPYC).", "DD-RSH-CAM relaxation, with a search for lower states, in our DFT code, 3 runs (54 atoms): 68 to 202 s each on 8 vCPUs (AMD EPYC, Intel Xeon).", "DD-RSH-CAM band edges of the host in our DFT code (2 atoms): 4 s on 16 vCPUs (AMD EPYC).", "HSE06 single point of a reference in our DFT code, 2 runs (2 atoms): 7 to 28 s each on 8 vCPUs (AMD EPYC).", "r²SCAN single point, with a search for lower states, in our DFT code, 2 runs (54 atoms): 38 to 49 s each on 8 vCPUs (Intel Xeon).", "r²SCAN single point of a reference in our DFT code, 2 runs (2 atoms): 2 to 5 s each on 8 vCPUs (AMD EPYC)."]}